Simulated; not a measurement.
{"formula": "MgAu2F8", "space_group": "P2_1/c", "property": "electronic permittivity and Born charges", "method": {"name": "HSE06 perturbation theory, with the ions held, on the structure from r²SCAN", "program": "dft", "known_error": "In our tests of HSE06 on 19 crystals without moments, the electronic permittivity was typically 2% from the measured one, and at worst 35% too low."}, "notes": ["The indices and the reflectance, at normal incidence, hold well below the gap and above the vibrations, and the polarisability is by Clausius and Mossotti's relation. A single permittivity is a mean over directions, and the single index and the reflectance follow from the mean electronic permittivity. The principal indices are listed lowest first, and the birefringence is their spread.", "Tensors have x along a and y in the plane of a and b, and a Born tensor is that of the atom at its site's listed position, with a row for each direction of the field. An element's sites are numbered in the structure's order.", "The structure's stability wasn't tested in HSE06.", "The values leave out spin–orbit coupling.", "The remaining notes are on the crystal's structure and ground state.", "In our tests on compounds of Rh, Ir, Pd, Pt or Au with oxygen or a halogen, the gap in r²SCAN was typically 30 to 50% narrower than HSE06's, which may itself be too wide.", "With spin–orbit coupling a gap in r²SCAN is usually too narrow, so it needn't be nearer the real one than the gap without."], "caution": "The crystal's structure or ground state is in some doubt; see the notes after the results.", "values": {"electronic_permittivity": 2.45, "refractive_index": 1.56, "principal_refractive_indices": [1.454, 1.604, 1.631], "birefringence": 0.177, "reflectance_below_the_gap": 0.048, "electronic_polarisability_Å3_per_formula_unit": 11.9, "electronic_permittivity_tensor": [[2.61, 0, -0.04], [0, 2.11, 0], [-0.04, 0, 2.62]], "born_charges_e": [{"site": "Mg", "mean": 2.42, "tensor": [[2.59, 0.32, 0.28], [-0.19, 2.09, 0.22], [0.12, -0.48, 2.58]]}, {"site": "Au", "mean": 2.37, "tensor": [[2.77, 0.27, -0.12], [0.23, 1.53, 0.48], [-0.09, 0.47, 2.82]]}, {"site": "F1", "mean": -0.93, "tensor": [[-0.84, -0.26, -0.65], [-0.16, -0.59, -0.39], [-0.39, -0.33, -1.37]]}, {"site": "F2", "mean": -0.95, "tensor": [[-1.31, 0.31, 0.57], [0.16, -0.6, -0.03], [0.61, -0.17, -0.95]]}, {"site": "F3", "mean": -0.92, "tensor": [[-1.03, -0.34, -0.41], [-0.34, -0.66, -0.2], [-0.66, -0.4, -1.08]]}, {"site": "F4", "mean": -0.78, "tensor": [[-0.9, -0.02, 0.47], [-0.03, -0.72, 0.04], [0.46, 0.05, -0.71]]}]}, "structure": {"cell": {"a": 5.494, "b": 5.543, "c": 10.694, "beta": 109.55}, "sites": [["Mg", "2a", 0, 0, 0], ["Au", "4e", 0.3715, 0.206, 0.3363], ["F", "4e", 0.0739, 0.0986, 0.19], ["F", "4e", 0.1671, 0.2109, 0.4553], ["F", "4e", 0.3251, 0.6866, 0.521], ["F", "4e", 0.4287, 0.6974, 0.2788]], "relaxed_in": "r²SCAN", "starting_structure": "a measured one from the Crystallography Open Database"}, "ground_state": {"method": "r²SCAN", "program": "dft", "energy_above_hull_meV_per_atom": 0, "magnetic_order": "none"}, "notes_on_the_results": {"notes": ["The remaining notes are on the crystal's structure and ground state.", "Learned potentials relaxed some other structures of this formula and put them higher, and DFT didn't calculate them, so one may still be lower."]}, "run_times": {"this_property": ["HSE06 single point (22 atoms, 18 k-points): 19 s on 16 vCPUs (AMD EPYC).", "HSE06 DFPT permittivity and Born charges with their ground state (22 atoms, 18 k-points): 12 min on 16 vCPUs (AMD EPYC).", "Together these used 3.3 vCPU-hours."]}}